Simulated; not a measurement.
{"formula": "BiZnInS4", "space_group": "Imma", "property": "dielectric response", "method": {"name": "r²SCAN perturbation theory, at 0 K", "program": "dft", "known_error": "In our tests of r²SCAN on salts of Pb or Bi, without spin–orbit coupling, the static permittivity was typically 17% from the measured one and up to 68% (12 crystals), and no electronic permittivity under 10 was compared with a measurement."}, "notes": ["The indices and the reflectance, at normal incidence, hold well below the gap and above the vibrations, and the polarisability is by Clausius and Mossotti's relation. A single permittivity is a mean over directions, and the single index and the reflectance follow from the mean electronic permittivity. The principal indices are listed lowest first, and the birefringence is their spread.", "Tensors have x along a and y in the plane of a and b, and a Born tensor is that of the atom at its site's listed position, with a row for each direction of the field. An element's sites are numbered in the structure's order.", "The listed frequencies are harmonic, at Γ and transverse, with each degenerate set given once. Stability away from Γ wasn't calculated."], "caution": "Some of these results are doubtful; see the notes after them.", "structure": {"cell": {"a": 7.667, "b": 7.771, "c": 10.941}, "sites": [["Bi", "4c", 0.25, 0.25, 0.25], ["Zn", "4e", 0, 0.25, 0.6277], ["In", "4a", 0, 0, 0], ["S", "8h", 0, 0.0084, 0.7586], ["S", "8i", 0.2382, 0.25, 0.9949]], "relaxed_in": "r²SCAN", "starting_structure": "a calculated one from the Alexandria database"}, "values": {"static_permittivity": 18.4, "electronic_permittivity": 8.01, "ionic_permittivity": 10.4, "refractive_index": 2.83, "principal_refractive_indices": [2.808, 2.823, 2.857], "birefringence": 0.049, "reflectance_below_the_gap": 0.228, "electronic_polarisability_Å3_per_formula_unit": 27.2, "static_permittivity_tensor": [[20.3, 0, 0], [0, 16.6, 0], [0, 0, 18.1]], "electronic_permittivity_tensor": [[8.16, 0, 0], [0, 7.88, 0], [0, 0, 7.97]], "born_charges_e": [{"site": "Bi", "mean": 4.45, "tensor": [[5.21, 0, 0.59], [0, 3.86, 0], [0.47, 0, 4.29]]}, {"site": "Zn", "mean": 2.63, "tensor": [[2.33, 0, 0], [0, 2.91, 0], [0, 0, 2.64]]}, {"site": "In", "mean": 3.61, "tensor": [[3.22, 0, 0], [0, 3.89, 0.96], [0, 1.07, 3.72]]}, {"site": "S1", "mean": -2.75, "tensor": [[-2.79, 0, 0], [0, -3.32, 0.51], [0, 0.28, -2.16]]}, {"site": "S2", "mean": -2.59, "tensor": [[-2.6, 0, 0.34], [0, -2.0, 0], [0.55, 0, -3.17]]}], "infrared_active_frequencies_cm-1": [33, 40, 64, 69, 74, 82, 149, 152, 162, 166, 169, 184, 190, 195, 214, 240, 246, 266, 277, 305], "permittivity_that_each_adds": [0.0, 0.05, 0.02, 0.03, 0.0, 0.02, 0.0, 0.02, 3.52, 0.65, 0.01, 2.19, 0.05, 2.25, 0.02, 0.0, 0.46, 0.5, 0.57, 0.0], "other_optical_frequencies_cm-1": [31, 69, 110, 119, 124, 168, 173, 175, 184, 184, 216, 230, 237, 249, 252, 279, 285, 297, 338], "highest_polar_longitudinal_frequency_cm-1": 329}, "ground_state": {"method": "r²SCAN", "program": "dft", "energy_above_hull_meV_per_atom": 71, "magnetic_order": "none"}, "notes_on_the_results": {"notes": ["The k-mesh may be coarse for the vibrations. It wasn't refined further, since a small error in their forces would change the static permittivity by under 4%.", "Of the 10.4 that the ions add to the mean permittivity, 3.52 comes from the vibration at 162 cm⁻¹ (kinetic energy 75% S and 19% Bi), 2.25 from that at 195 cm⁻¹ (72% S and 20% In) and 2.19 from that at 184 cm⁻¹ (73% S and 20% Bi). The polar vibrations' mean frequency, weighted by what each adds and taken over inverse squares, is 180 cm⁻¹. That leaves out those under 69 cm⁻¹, which together add only 0.08.", "The lowest optical vibration's kinetic energy is 75% Bi and 18% In, and the highest one's 99% S.", "With so narrow a gap the electronic permittivity can be far off.", "The structure's symmetry forbids piezoelectricity.", "The remaining notes are on the crystal's structure and ground state.", "Spin–orbit coupling narrows the gap in r²SCAN little, if at all. In our tests on such compounds of Pb, Bi or Po, that gap was typically 20 to 30% narrower than HSE06's, which may itself be too wide."]}, "run_times": {"this_property": ["r²SCAN DFPT Γ-point phonons, permittivity and Born charges with their ground state (14 atoms, 48 k-points, 5×5×5 k-mesh for the density and further k-points of its own for the field's response): 96 s on 16 vCPUs (Intel Xeon)."]}}